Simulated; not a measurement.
{"step": "SiHI2* → SiHI* + I*", "face": "C49-TiSi₂(021)", "about": "Part of a network of reactions for the thermal atomic layer deposition of TiSi2 on itself. The slab was cut from the crystal at rev-vdW-DF2's lattice (a = 3.537, b = 13.585, c = 3.572 Å), and is 8.6 Å thick, with its lowest 56% of atoms held and Si outermost. In rev-vdW-DF2 it had the lowest surface energy, by only 0.1%, of 34 endings of 9 low-index faces that aren't polar, each in its smallest cell, at chemical potentials midway between those of the film's equilibria with its two neighbouring solids. In rev-vdW-DF2's tests of this slab with Cl, CO and an adatom, a finer k-mesh than the energies' moved an energy of adsorption by up to 0.010 eV (0.7%), a wider cell (where the site was the same) by 0.01 eV (0.8%), and more held layers by 0.04 eV (3.3%), where the percentages are of those energies' mean size. By rev-vdW-DF2's static energies this ending would take up more Si even at the film's Si-poor limit, so a lone fragment here binds to a face that would probably be partly covered. The solid TiSi2 of a cycle's reactions is the usual form, against which this one's static energy is -0.015 eV an atom in rev-vdW-DF2. The film is taken to be this form of the crystal, though it may grow in another, or be amorphous.", "method": "Plane-wave PAW DFT in our DFT code. rev-vdW-DF2 made the structures and vibrations, from starts that learned potentials proposed, and r²SCAN+rVV10, optB88-vdW and RPBE are single points on those structures. optB88-vdW is close kin to rev-vdW-DF2, so their agreement shows little, and RPBE has no dispersion, so it binds large fragments too weakly. A star marks what is adsorbed. Each fragment is alone in its cell on a clean face, where a film that grows is crowded and rough. Energies are electronic, with no zero-point energy unless they say so. The slab is Ti30Si60, with its lowest 50 atoms held, in a cell of 1.36 nm² by 25 Å, with a dipole correction. Its k-mesh is 2×2 shifted for structures and 3×3 for energies, which are extrapolated from a Gaussian smearing of 0.2 eV. Each energy had a search for lower electronic states. rev-vdW-DF2's also tested for a magnet, and the other methods have spin only where it found one. Wavenumbers are with the slab held still, so by the reduced mass the stretch of a bond to one of its atoms is too low, by up to about half where that atom is much the lighter. Reactants and products are each at their lowest found, and apart, from runs that aren't among those timed here. Atoms count as bonded within 1.22 times the sum of their covalent radii plus 0.1 Å, and hollows of different stacking aren't told apart.", "search": "The learned potential PET-MAD began 18 scans and 40 guesses with the bonds half made, and refined the lowest, which it also tried at 24 other places. Another learned potential climbed from 32 copies of the lowest tops. DFT tried 3 of the lowest paths, and a lower one may exist. Moves between sites and conformers are taken to be faster than the step. One calculator jumped between all these structures, which is the likely cause of any warning on its trajectory's energy.", "known_errors": ["Against 15 barriers of small molecules on Ru, Rh, Ir and NiAl, derived from measurements (three are those of functionals that match molecular beams, one of them RPBE), the mean absolute error was 0.41 eV (46% of the mean size) in rev-vdW-DF2, 0.50 (55%) in r²SCAN+rVV10, 0.35 (39%) in optB88-vdW and 0.16 (18%) in RPBE. On average rev-vdW-DF2 put the 7 from the gas 0.56 eV (77%) too low, the 5 splittings on the surface 0.29 eV (31%) too low and the 3 recombinations 0.28 eV (22%) too high. In rev-vdW-DF2, 29 differences between them of over 0.2 eV (0.87 on average) were 58% off, and 86% had the right sign. So rev-vdW-DF2 missed our pass mark (0.2 eV and 25%, with differences under 50% off and 85% right in sign). RPBE met it. Trends between faces are barely tested. No measured case had a halogen, a precursor or a large ligand, or was on Mo or a silicide.", "A random 162 steps were searched again on PET-MAD alone, about three times as hard and from another seed. In rev-vdW-DF2 its top was over 0.1 eV lower (about 14% of a typical barrier) in 24, and that much higher in 11. Only 10 of the lower ones were converged saddles that lead to the products, and those were at most 0.5 eV lower.", "As a test of the program alone, VASP made r²SCAN+rVV10 single points on the same structures for 1099 steps of smaller fragments without spin. Its barriers differed from our DFT code's by a mean 0.004 eV (0.6% of their mean size), and by at most 0.03."], "outcome": "The top is a saddle that was converged on DFT's forces, with a negative curvature along its mode. DFT relaxations from its two sides gave the structures before and after it. Those could stop at 0.05 eV/Å, so either may be a shelf and no true minimum.", "top_above_the_reactants_eV": {"rev-vdW-DF2": 0.09, "r²SCAN+rVV10": 0.06, "optB88-vdW": 0.02, "RPBE": 0.02, "range": "0.07 eV, of values near zero (0.07 eV without RPBE)"}, "reaction_energy_eV": {"rev-vdW-DF2": -0.5, "r²SCAN+rVV10": -0.71, "optB88-vdW": -0.54, "RPBE": -0.98, "range": "0.48 eV, 70% of their mean size (0.21 eV without RPBE)", "signs": "agree"}, "rates": {"about": "By transition-state theory, at kT/h over the highest in free energy of the top and the two sides, with no tunnelling, diffusion or count of equivalent paths. Where two fragments meet, a constant is per site, and is to be multiplied by both coverages. The adsorbate's atoms vibrate harmonically on a rigid slab, with imaginary modes and those under 50 cm⁻¹ raised to that, which understates the entropy of what is loosely bound.", "°C": [200, 300, 400], "forward": {"rev-vdW-DF2_zero_point_change_to_the_top_eV": 0.0, "rev-vdW-DF2_prefactor_over_the_top_at_300_°C_per_s": "2.2e+12", "log10_rate_constant_per_s": {"rev-vdW-DF2": [11.4, 11.6, 11.7], "r²SCAN+rVV10": [11.8, 11.9, 11.9], "optB88-vdW": [12.2, 12.2, 12.3], "RPBE": [12.2, 12.2, 12.2], "range": [0.8, 0.6, 0.6], "range_without_RPBE": [0.8, 0.6, 0.6]}}, "backward": {"rev-vdW-DF2_zero_point_change_to_the_top_eV": -0.01, "rev-vdW-DF2_prefactor_over_the_top_at_300_°C_per_s": "1.6e+12", "log10_rate_constant_per_s": {"rev-vdW-DF2": [6.1, 7.2, 7.9], "r²SCAN+rVV10": [4.2, 5.6, 6.6], "optB88-vdW": [6.4, 7.4, 8.1], "RPBE": [1.7, 3.6, 4.9], "range": [4.7, 3.8, 3.2], "range_without_RPBE": [2.2, 1.8, 1.5]}}}, "in_rev-vdW-DF2": {"apart": {"SiHI2*": "I to 1 Si and 2 Ti; Si to 1 Si and 1 Ti; I to 1 Si and 1 Ti", "I*": "I to 1 Si and 1 Ti", "SiHI*": "Si to 2 Si"}, "along_the_path": {"before": {"eV_against_the_top_on_the_structures_mesh": -0.09, "parting_Si2–I4_Å": 2.85, "bonded": "I to 1 Si and 2 Ti; Si to 1 Si and 1 Ti; I to 1 Si and 1 Ti"}, "top": {"eV_against_the_top_on_the_structures_mesh": 0.0, "parting_Si2–I4_Å": 3.54, "bonded": "I to 1 Ti; Si to 1 Si and 1 Ti; I to 1 Si and 1 Ti"}, "after": {"eV_against_the_top_on_the_structures_mesh": -0.54, "parting_Si2–I4_Å": 3.83, "bonded": "I to 1 Si and 1 Ti (×2); Si to 1 Si and 1 Ti"}}, "at_the_top": {"bonds_to_the_slab_Å": {"I1–Ti(s)": [2.9], "Si2–Si(s)": [2.34], "Si2–Ti(s)": [2.53], "I4–Si(s)": [2.56], "I4–Ti(s)": [2.96]}, "own_bonds_Å": {"I1–Si2": 2.67, "Si2–H3": 1.49}, "bader_charge_e": -0.74, "bader_charges_e": {"I1": -0.4, "Si2": 0.71, "H3": -0.62, "I4": -0.43}, "work_function_eV": {"clean": 4.95, "with_it": 4.58}, "d_band_centre_of_the_bonded_atoms_when_clean_eV": 1.01, "largest_move_of_a_slab_atom_Å": 1.16, "wavenumbers_cm-1": "10 48 62 64 78 122 187 215 291 459 616 2132", "structure_Å": "I1 0.00 0.00 1.67; Si2 -2.45 0.97 1.23; H3 -2.87 1.01 2.66; I4 -5.30 3.03 1.63; Ti(s) 0.91 -0.68 -1.01; Ti(s) -1.76 1.79 -1.06; Si(s) -3.58 -0.46 -0.24; Ti(s) -4.41 4.03 -1.01; Si(s) -6.18 1.96 -0.53"}}, "doubts": ["Some of these results are doubtful; see the notes after them."], "notes_on_the_results": {"doubts": ["SiHI2* moves an atom of the slab by 1.23 Å, so it doesn't simply lie on the face as that was cut.", "On a rigid slab the saddle has no imaginary mode, so its lowest one is left out of the rates.", "The top moves an atom of the slab by 1.16 Å, so it doesn't simply lie on the face as that was cut."]}, "run_times": ["a search for a fragment's poses with the learned potential PET-MAD (94 atoms): 778 s on 16 vCPUs (Intel Xeon).", "a search for a step's saddles with the learned potential PET-MAD (94 atoms): 543 s on 16 vCPUs (AMD EPYC).", "rev-vdW-DF2 search for a saddle and its ends in our DFT code, with the learned potential PET-MAD choosing the steps, 2 runs (94 atoms): 880 to 1,730 s each on 16 vCPUs (AMD EPYC, Intel Xeon).", "rev-vdW-DF2 relaxation of a slab in our DFT code (90 atoms): 52 s on 16 vCPUs (Intel Xeon).", "rev-vdW-DF2 single point on a slab in our DFT code, with a search for lower electronic states, 3 runs (90 to 94 atoms): 31 to 294 s each on 16 vCPUs (AMD EPYC, Intel Xeon).", "r²SCAN+rVV10 single point on a slab in our DFT code, with a search for lower electronic states, 2 runs (90 to 94 atoms): 119 to 154 s each on 16 vCPUs (AMD EPYC).", "optB88-vdW single point on a slab in our DFT code, with a search for lower electronic states, 2 runs (90 to 94 atoms): 33 to 83 s each on 16 vCPUs (AMD EPYC, Intel Xeon).", "RPBE single point on a slab in our DFT code, with a search for lower electronic states, 2 runs (90 to 94 atoms): 44 to 48 s each on 16 vCPUs (AMD EPYC).", "searches for saddles and their ends with a learned potential, and not DFT (94 atoms): 22 s on one shared H100.", "rev-vdW-DF2 force constants of an adsorbate by finite differences in our DFT code (94 atoms): 806 s on 16 vCPUs (Intel Xeon)."]}